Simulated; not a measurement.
{"formula": "LiCd2MoF8", "space_group": "Cmmm", "property": "refractive index and optical absorption", "method": {"name": "r²SCAN+U by independent particles, moved to HSE06's gap, without excitons, local fields, phonons or spin–orbit coupling", "program": "dft", "known_error": "We have no test on magnets, and in our tests on 54 other crystals with direct gaps over 1.2 eV, it missed the refractive index measured below the gap by 3% on average."}, "notes": ["In a magnet one shift for all transitions is crude, and those within an ion's own shell, which colour many such crystals, are missing.", "The onsets share the error of HSE06's gap. In our one test on a magnet of a 4d or 5d metal HSE06's gap was about 2 eV wider than the measured one, and in 44 magnetic insulators of 3d metals it missed by 0.7 eV on average.", "The remaining notes are on the crystal's structure and ground state.", "The gap in r²SCAN+U may be too narrow, but a U on Mo or W can also open a gap in a crystal that is really a metal.", "r²SCAN+U can choose the wrong magnetic order, or give one to a crystal that really has none."], "caution": "Some of these results are doubtful; see the notes after them.", "structure": {"cell": {"a": 6.866, "b": 7.056, "c": 6.831}, "sites": [["Li", "2a", 0, 0, 0], ["Cd", "4l", 0, 0.5, 0.2356], ["Mo", "2d", 0, 0, 0.5], ["F", "4g", 0.283, 0, 0], ["F", "4h", 0.3011, 0, 0.5], ["F", "8n", 0, 0.1859, 0.2661]], "relaxed_in": "r²SCAN+U (U = 2.7 eV on Mo)", "starting_structure": "a calculated one from the Alexandria database"}, "values": {"refractive_index_at_long_wavelengths": 1.56, "electronic_permittivity": 2.44, "refractive_index_at_589_nm": 1.58, "refractive_index_at_589_nm_by_polarisation": {"along a": 1.56, "along b": 1.57, "along c": 1.6}, "birefringence_at_long_wavelengths": 0.034, "birefringence_at_589_nm": 0.036, "abbe_number": 52, "onset_of_direct_absorption_at_1_per_μm_eV": 5.78, "onset_above_band_gap_eV": 2.78, "onset_of_direct_absorption_at_10_per_μm_eV": 6.69, "direct_absorption_at_589_nm_per_μm": 0, "efficiency_of_an_ideal_solar_cell_0.5_μm_thick_by_direct_absorption_percent": 0.1}, "ground_state": {"method": "r²SCAN+U", "program": "dft", "energy_above_hull_meV_per_atom": 38, "magnetic_order": "ferromagnetic", "kind_of_order_is_decided_in_this_method": false}, "notes_on_the_results": {"notes": ["Every transition is moved up by 0.16 eV, which makes the least direct gap 3.00 eV, as in HSE06. That is also its band gap.", "The transition across r²SCAN+U's least direct gap, at Γ, is forbidden or nearly so: its Kane energy 2|p|²/m is under 0.01 eV. The first transition at that point whose mean Kane energy is 1 eV or more lies 2.80 eV higher.", "Direct absorption that is under 1 per μm, but can still matter in a thick piece, begins at the least direct gap of 3.00 eV.", "Some polarisation reaches 1 per μm at 4.57 eV, but from 4.63 to 5.72 eV none does, and only at 5.97 eV do they all. By axis, it is first reached at 5.76 eV along a, 4.57 eV along b and 5.97 eV along c. In between, the strongest absorption falls back to 0.33 per μm, at 4.81 eV.", "Up to 10 eV, the mean ε₂, smoothed by 0.1 eV, has peaks of 1.0 at 7.1 eV and 2.2 at 9.4 eV.", "Sunlight (AM1.5G) offers 1.9 mA/cm² above the band gap of 3.00 eV, of which a film 500 nm thick on a mirror, with no reflection at its front, absorbs 0.1. With only the radiative loss of a perfect absorber with that gap, a film's efficiency would be 0.1%.", "A weaker band lies below the main absorption, and the onset at 1 per μm may be either's.", "The remaining notes are on the crystal's structure and ground state.", "The crystal's relaxation began in space group P-1 with 12 atoms in the primitive cell, and ended within 0.03 Å of the higher symmetry of space group Cmmm.", "The magnetic order is undecided, since the lowest states are too close to rank with confidence.", "The gap depends on the order: in r²SCAN+U and on the same k-points, another state, with opposed spins and no net moment, has a gap that is 0.08 eV wider."]}, "run_times": {"this_property": ["HSE06 single point with band energies (12 atoms, 45 k-points, bands at 7 k-points, spin-polarised): 31 s on 16 vCPUs (Intel Xeon).", "PBEsol+U single point (12 atoms, 20 k-points, spin-polarised): 10 s on 4 vCPUs (Intel Xeon).", "HSE06 single point (12 atoms, 45 k-points, spin-polarised): 22 s on 16 vCPUs (Intel Xeon).", "r²SCAN+U single point with independent-particle optics (12 atoms, 240 k-points, 120-point k-mesh for the optics, 100 bands, k·p interpolation between the k-points, spin-polarised): 52 s on 16 vCPUs (Intel Xeon).", "r²SCAN+U single point with independent-particle optics (12 atoms, 240 k-points, 1 k-point for the optics, 25 empty bands, spin-polarised): 32 s on 16 vCPUs (Intel Xeon).", "Together these used 37 vCPU-minutes."]}}